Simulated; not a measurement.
{"formula": "BaSn2O3", "space_group": "Pca2_1", "property": "relaxed structure and formation energy", "method": {"name": "r²SCAN+rVV10", "program": "dft", "known_error": "On layered crystals in our tests, it missed measured formation enthalpies by 0.08 eV per atom and volumes by 1.9% on average. Its competing phases and elements may have used any of our builds. Put on one zero, their energies agreed within 0.13 meV per atom in nine of ten, but about one magnetic run in fifty ended in another state."}, "notes": ["The values with spin–orbit coupling rest on a further run, with no atom moved. All the others leave it out.", "The hull is built from a list of measured and predicted phases of these elements, in the same method. Most of those were relaxed by a learned potential and then loosely by DFT, which in a few left the potential's cell as it was.", "A label such as Sn1 counts that element's sites, in the structure's order.", "The formation energy is relative to bcc Ba, grey Sn and O₂ molecules.", "The gap in r²SCAN+rVV10 is typically 20 to 30% too narrow, by our tests."], "caution": "Some of these results are doubtful; see the notes after them.", "values": {"formation_energy_eV_per_atom": -1.992, "energy_above_hull_meV_per_atom": 140, "cohesive_energy_eV_per_atom": 4.94, "band_gap_eV": 1.51, "gap_is_direct": false, "least_direct_gap_eV": 1.55, "density_g_per_cm3": 5.97, "volume_Å3_per_atom": 19.59, "magnetic_order": "none", "formation_energy_with_spin_orbit_eV_per_atom": -1.986, "band_gap_with_spin_orbit_eV": 1.5, "least_direct_gap_with_spin_orbit_eV": 1.53, "dimensions_of_bonding": 2, "is_polar": true, "nearest_neighbours_Å": {"Sn–O": 2.06, "Ba–O": 2.65}, "neighbours": {"Ba": "8 O at 2.65 to 3.21 Å", "Sn1": "3 O (2 at 2.07 and 1 at 2.18 Å) [SnO₃ trigonal pyramid]", "Sn2": "3 O (1 at 2.06, 1 at 2.10 and 1 at 2.11 Å) [SnO₃ trigonal pyramid]", "O1": "2 Sn at 2.06 and 2.18 Å (101° apart) and 3 Ba (1 at 2.78, 1 at 2.87 and 1 at 3.21 Å)", "O2": "2 Sn at 2.10 and 2.11 Å (94° apart) and 3 Ba (1 at 2.92, 1 at 2.93 and 1 at 2.97 Å)", "O3": "2 Sn at 2.07 Å (131° apart) and 2 Ba at 2.65 and 2.68 Å"}, "shortest_distances_of_other_pairs_Å": {"Sn–Sn": 3.09, "Ba–Sn": 3.45, "Ba–Ba": 3.91}, "lowest_mixture_of_other_formulas": [{"formula": "BaSnO3", "space_group": "Pm-3m", "share_of_atoms": 0.833, "formation_energy_eV_per_atom": -2.559}, {"formula": "Sn", "share_of_atoms": 0.167}], "energy_above_that_mixture_meV_per_atom": 140}, "structure": {"cell": {"a": 9.573, "b": 8.54, "c": 5.75}, "sites": [["Ba", "4a", 0.0877, 0.1198, 0], ["Sn", "4a", 0.1219, 0.408, 0.5227], ["Sn", "4a", 0.1912, 0.7352, 0.9356], ["O", "4a", -0.005, 0.8115, 1.0307], ["O", "4a", 0.2033, 0.8937, 0.6569], ["O", "4a", 0.2586, 0.309, 0.7599]], "relaxed_in": "r²SCAN+rVV10", "before_relaxation": {"source": "a calculated one from the Open Quantum Materials Database", "space_group": "Pca2_1", "cell": {"a": 9.613, "b": 8.699, "c": 5.869}, "sites": [["Ba", "4a", 0.0946, 0.1082, 0], ["Sn", "4a", 0.1218, 0.3998, 0.4844], ["Sn", "4a", 0.1962, 0.7284, 0.8418], ["O", "4a", 0.0004, 0.8103, 0.9438], ["O", "4a", 0.1972, 0.8862, 0.562], ["O", "4a", 0.2406, 0.2984, 0.7436]]}}, "notes_on_the_results": {"notes": ["DFT reaches this structure both by itself and after a learned potential has taken the relaxation's first steps. No distortion of lower symmetry was looked for, except any that an order of spins or orbitals brings, so the crystal may be unstable against one.", "The crystal's relaxation moved far from the starting structure.", "Through its 8 O, Ba shares faces with 2 Ba and 1 Sn, edges with 2 Ba and 4 Sn, and corners with 4 Ba and 5 Sn. Through its 3 O, Sn1 shares edges with 3 Ba, and corners with 1 Ba and 3 Sn (Sn–O–Sn 101 to 131°). Through its 3 O, Sn2 shares a face with 1 Ba, an edge with 1 Ba, and corners with 4 Ba and 3 Sn (Sn–O–Sn 94 to 101°).", "The strongest bonds, judged by their lengths, form layers, and the shortest contact between those is Sn–Sn at 3.36 Å.", "Another structure of this formula, one from OQMD in space group C2/c, lies 28 meV per atom below the crystal. That structure has a formation energy of −2.020 eV per atom and 20.4 Å³ per atom, and is listed with 12 atoms in its primitive cell. On its own mesh of k-points, that structure's gap is 1.3 eV in r²SCAN+rVV10.", "No moments survive from a start with parallel spins.", "The band gap is indirect, from a point near k = (0.33, 0.5, 0.13) to Γ. The least direct gap lies at a point near k = (0.39, 0.5, 0). Here k is in the reciprocal axes of the conventional cell."]}, "run_times": {"relaxation_and_ground_state": ["The learned potential PET-MAD, first guess at the structure, which DFT may not use (24 atoms): 15 s on 4 vCPUs (AMD EPYC).", "r²SCAN+rVV10 single point, 2 runs (24 atoms, 24 k-points, spin-polarised): 10 to 21 s each on 16 vCPUs.", "r²SCAN+rVV10 single point (24 atoms, 12 k-points): 9 s on 4 vCPUs (AMD EPYC).", "r²SCAN+rVV10 relaxation, 4 runs (24 atoms): from 8 s (12 k-points, 5 steps) to 41 s (24 k-points, 10 steps) on 16 vCPUs, summing to 71 s.", "r²SCAN+rVV10 single point with band energies, 2 runs (24 atoms, 24 k-points): 19 s (bands at 58 k-points) and 22 s (bands at 26 k-points) on 16 vCPUs.", "r²SCAN+rVV10 single point with band energies (24 atoms, 24 k-points, bands at 7 k-points): 21 s on 4 vCPUs (Intel Xeon).", "r²SCAN+rVV10+SOC single point with band energies (24 atoms, 12 k-points, bands at 15 k-points): 27 s on 16 vCPUs (AMD EPYC).", "Together these used 48 vCPU-minutes."]}}